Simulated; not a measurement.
{"formula": "Hf3Ru3Ge2Si", "space_group": "P-62m", "property": "optical response and colour of a metal", "method": {"name": "r²SCAN", "program": "dft", "known_error": "In our tests on 21 metals, its reflectance near 633 nm missed the measured one by 4 percentage points in the median, but by 19 to 28 in copper, TiN and AuAl₂, and in an earlier test by 38 in VN."}, "notes": ["The spectrum is that of independent particles, without local fields or spin–orbit coupling. The free electrons' damping isn't calculated, but taken as 0.1 eV. The transitions between bands are smeared by 0.1 eV, and their lifetimes, which would smooth peaks and dips, are left out.", "A reflectance is a flat surface's at normal incidence, and the colour is that of its mirror reflection in daylight. They and ε are means over polarisations. The film is free-standing and has that mean ε, and the sunlight is AM1.5G. The sphere is far smaller than the wavelength, and a value for a range is a mean over photon energy. The dip is the lowest clear local minimum from 390 to 750 nm, and its place is only rough.", "The lowest plasmon is taken as the first energy at which ε₁ rises through zero with an ε₂ under 2, or under 5 if that zero is sharp. The strongest peak of energy loss can lie far higher. Over 8 eV ε₁ often grazes zero, so the plasmon can be many eV wide, and another zero could have counted. Its energy hasn't been tested against measurement."], "caution": "Some of these results are doubtful; see the notes after them.", "structure": {"cell": {"a": 6.718, "c": 3.661}, "sites": [["Hf", "3f", 0.4093, 0, 0], ["Ru", "3g", 0.7586, 0, 0.5], ["Ge", "2d", "1/3", "2/3", 0.5], ["Si", "1a", 0, 0, 0]], "relaxed_in": "r²SCAN", "starting_structure": "a calculated one from the Open Quantum Materials Database"}, "values": {"unscreened_plasma_energy_of_free_electrons_eV": 4.01, "least_unscreened_plasma_energy_over_polarisations_eV": 1.84, "polarisation_of_plasmon_and_onset": "along c", "lowest_plasmon_eV": 19.99, "interband_onset_eV": null, "reflectance_percent": {"450 nm": 49, "550 nm": 51, "633 nm": 50, "650 nm": 49}, "permittivity_at_633_nm": {"ε1": 14, "ε2": 22}, "dip_in_reflectance": {"wavelength_nm": 490, "reflectance_percent": 46}, "interband_ε2": {"0.5 eV": 14, "0.75 eV": 22, "1 eV": 16, "1.25 eV": 17, "1.5 eV": 15, "2 eV": 22, "3 eV": 20, "5 eV": 10}, "colour_CIELAB": {"L*": 76, "a*": 0, "b*": 2, "C*": 2}, "sunlight_absorbed_by_an_opaque_piece_percent": 46, "daylight_through_a_10_nm_film_percent": 20, "width_of_hyperbolic_range_eV": 0.96, "absorption_of_a_small_sphere_in_water_um2_per_um3": {"400 to 700 nm": 10, "700 to 1350 nm": 4.9}, "mean_interband_ε2_from_800_to_2500_nm": 18}, "ground_state": {"method": "r²SCAN", "program": "dft", "energy_above_hull_meV_per_atom": 0, "magnetic_order": "none"}, "notes_on_the_results": {"notes": ["The free electrons' plasma energy is 4.01 eV (1.8 across c and 6.4 along c). The plasmon is given for light polarised along c, where the crystal conducts best. That polarisation's ε₁ first rises through zero at 1.60 eV, but with an ε₂ of 8.1 that is too damped to count as a plasmon. The lowest zero that is sharp, or has little loss, is the plasmon at 19.99 eV.", "Up to 8 eV, the mean ε₂ of the transitions between bands has local peaks of 22 at 0.8 eV and 23 at 2.1 eV. For light polarised along c, the ε₂ of the transitions between bands is already over 1 at 0.3 eV, the lowest energy that is looked at, so no onset is given. A clear window, in which it stays under 1 just above the plasmon, is looked for only where the plasmon lies under 5 eV.", "At 633 nm, depending on the polarisation, it reflects 53% across c and 43% along c, a contrast of 10 points.", "Between 0.5 and 5 eV, a small sphere of it in water absorbs with its most prominent peak at 1.50 eV, where its cross-section for each volume is 9.4 μm² per μm³ and ε is −3.6 + 7.3i for the polarisation that absorbs most. By 5 eV that cross-section has risen further, to 47. The sphere's plasmon needs ε₁ near −3.5 and a small ε₂.", "From 0.39 eV to 1.35 eV the crystal is hyperbolic: ε₁ is negative for one polarisation and positive for another, and in both larger in size than ε₂. The loss matters least at 0.51 eV, where ε is 26 + 15i across c and −127 + 48i along c. Its lower end is set by the positive ε₁, and just beyond it ε is 13 + 14i across c. Its upper end is set by the positive ε₁, and just beyond it ε is 22 + 22i across c.", "Its free electrons move almost only along one direction. Such a metal often opens a gap by a Peierls distortion, which needs a larger cell or less symmetry than the relaxation allows."]}, "run_times": {"this_property": ["r²SCAN single point with independent-particle optics (9 atoms, 588 k-points, 155 bands, k·p interpolation between the k-points): 2.3 min on 4 vCPUs (AMD EPYC)."]}}